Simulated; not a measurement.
{"formula": "ScOF", "space_group": "P2_1/c", "property": "band gap under pressure", "method": {"name": "r²SCAN, from cells of slightly less and more volume with the shape and atoms relaxed, at 0 K", "program": "dft", "known_error": "In our tests of r²SCAN on nine mostly stiff crystals without moments, the gap's dE/d ln V was on average 1.0 eV from the measured one and its dE/dP 7 meV per GPa, though a soft crystal's error per GPa can be many times that."}, "notes": ["The remaining notes are on the crystal's structure and ground state.", "The gap in r²SCAN is typically 20 to 30% too narrow, by our tests."], "caution": "The crystal's structure or ground state is in some doubt; see the notes after the results.", "values": {"gap_slope_with_pressure_meV_per_GPa": 10.2, "gap_slope_with_log_volume_eV": -1.58, "least_direct_gap_slope_with_log_volume_eV": -1.62, "hydrostatic_bulk_modulus_GPa": 154}, "structure": {"cell": {"a": 5.167, "b": 5.146, "c": 5.236, "beta": 99.79}, "sites": [["Sc", "4e", 0.1918, 0.0275, 0.2876], ["O", "4e", 0.0441, 0.7462, 0.5123], ["F", "4e", 0.4424, 0.1724, 0.6598]], "relaxed_in": "r²SCAN", "starting_structure": "a calculated one from the Materials Project"}, "ground_state": {"method": "r²SCAN", "program": "dft", "energy_above_hull_meV_per_atom": 0, "band_gap_eV": 5.04, "magnetic_order": "none"}, "notes_on_the_results": {"notes": ["With 2% less and more volume (steps of 0.02 in ln V), and the shape and atoms relaxed, the pressure changes by +3.19 and −2.98 GPa, which is a bulk modulus of 154 GPa. Each 1% of volume changes a by 0.44%, b by 0.25% and c by 0.34%, and the angles too.", "The r²SCAN gap changes by +30 meV when squeezed and by −33 meV when stretched, so dE/d ln V is −1.58 eV and dE/dP is 10.2 meV per GPa.", "The least direct gap changes by +31 meV when squeezed and by −34 meV when stretched, so its dE/d ln V is −1.62 eV and its dE/dP is 10.5 meV per GPa.", "The remaining notes are on the crystal's structure and ground state.", "Learned potentials relaxed some other structures of this formula and put them higher, and DFT didn't calculate them, so one may still be lower."]}, "run_times": {"this_property": ["r²SCAN relaxation in a fixed cell, 9 runs (12 atoms, 280 k-points): from 6 s (2 steps) to 13 s (4 steps) on 16 vCPUs (AMD EPYC), summing to 92 s.", "r²SCAN single point with band energies, 3 runs (12 atoms, 72 k-points, bands at 82 k-points): 11 to 13 s each on 4 vCPUs (AMD EPYC), summing to 35 s.", "Together these used 27 vCPU-minutes."]}}